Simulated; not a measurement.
{"formula": "HfZrCSe", "space_group": "P-6m2", "property": "optical response and colour of a metal", "method": {"name": "r²SCAN", "program": "dft", "known_error": "In our tests on 21 metals, its reflectance near 633 nm missed the measured one by 4 percentage points in the median, but by 19 to 28 in copper, TiN and AuAl₂, and in an earlier test by 38 in VN."}, "notes": ["The spectrum is that of independent particles, without local fields or spin–orbit coupling. The free electrons' damping isn't calculated, but taken as 0.1 eV. The transitions between bands are smeared by 0.1 eV, and their lifetimes, which would smooth peaks and dips, are left out.", "A reflectance is a flat surface's at normal incidence, and the colour is that of its mirror reflection in daylight. They and ε are means over polarisations. The film is free-standing and has that mean ε, and the sunlight is AM1.5G. The sphere is far smaller than the wavelength, and a value for a range is a mean over photon energy.", "The lowest plasmon is taken as the first energy at which ε₁ rises through zero with an ε₂ under 2, or under 5 if that zero is sharp. The strongest peak of energy loss can lie far higher. Over 8 eV ε₁ often grazes zero, so the plasmon can be many eV wide, and another zero could have counted. Its energy hasn't been tested against measurement."], "structure": {"cell": {"a": 3.458, "c": 12.497}, "sites": [["Hf", "2g", 0, 0, 0.3459], ["Zr", "2h", "1/3", "2/3", 0.1557], ["C", "2i", "2/3", "1/3", 0.2553], ["Se", "1a", 0, 0, 0], ["Se", "1d", "1/3", "2/3", 0.5]], "relaxed_in": "r²SCAN", "starting_structure": "a calculated one from the Open Quantum Materials Database"}, "values": {"unscreened_plasma_energy_of_free_electrons_eV": 3.01, "least_unscreened_plasma_energy_over_polarisations_eV": 2.28, "polarisation_of_plasmon_and_onset": "across c", "lowest_plasmon_eV": 19.99, "interband_onset_eV": null, "reflectance_percent": {"450 nm": 35, "550 nm": 44, "633 nm": 52, "650 nm": 53}, "permittivity_at_633_nm": {"ε1": -2.0, "ε2": 12}, "interband_ε2": {"0.5 eV": 38, "0.75 eV": 32, "1 eV": 32, "1.25 eV": 28, "1.5 eV": 23, "2 eV": 12, "3 eV": 7.7, "5 eV": 10}, "plasmonic_quality_−ε1/ε2_at_633_nm": 0.16, "colour_CIELAB": {"L*": 73, "a*": 4, "b*": 11, "C*": 11}, "sunlight_absorbed_by_an_opaque_piece_percent": 49, "daylight_through_a_10_nm_film_percent": 43, "width_of_hyperbolic_range_eV": 0.0, "absorption_of_a_small_sphere_in_water_um2_per_um3": {"400 to 700 nm": 21, "700 to 1350 nm": 5.4}, "mean_interband_ε2_from_800_to_2500_nm": 30}, "ground_state": {"method": "r²SCAN", "program": "dft", "energy_above_hull_meV_per_atom": 0, "magnetic_order": "none"}, "notes_on_the_results": {"notes": ["The free electrons' plasma energy is 3.01 eV (3.3 across c and 2.3 along c). The plasmon is given for light polarised across c, where the crystal conducts best. That polarisation's ε₁ first rises through zero at 0.74 eV, but with an ε₂ of 39 that is too damped to count as a plasmon. The lowest zero that is sharp, or has little loss, is the plasmon at 19.99 eV.", "Up to 8 eV, the mean ε₂ of the transitions between bands has a local peak of 11 at 5.4 eV. For light polarised across c, the ε₂ of the transitions between bands is already over 1 at 0.3 eV, the lowest energy that is looked at, so no onset is given. A clear window, in which it stays under 1 just above the plasmon, is looked for only where the plasmon lies under 5 eV.", "At 633 nm, by axis, ε is −6.0 + 12i across c and 6.1 + 12i along c. Depending on the polarisation, it reflects 58% across c and 40% along c, a contrast of 18 points.", "Between 0.5 and 5 eV, a small sphere of it in water absorbs with its most prominent peak at 2.77 eV, where its cross-section for each volume is 26 μm² per μm³ and ε is 0.46 + 6.5i for the polarisation that absorbs most. By 5 eV that cross-section has risen further, to 31. The sphere's plasmon needs ε₁ near −3.5 and a small ε₂.", "From 1.10 eV to 2.68 eV, ε₁ is negative for one polarisation and positive for another, and that is the widest of several such stretches. But to count as hyperbolic it has to be larger in size than ε₂ in both, and no such range is 0.05 eV wide. Within that stretch it comes nearest at 1.94 eV, where ε is −6.3 + 12i across c and 6.2 + 12i along c."]}, "run_times": {"this_property": ["r²SCAN single point with independent-particle optics (8 atoms, 676 k-points, 119 bands, k·p interpolation between the k-points): 1.7 min on 4 vCPUs (AMD EPYC)."]}}